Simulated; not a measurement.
{"formula": "Pd3PtIn2", "space_group": "Cmmm", "property": "electric field gradients and quadrupole couplings", "method": {"name": "r²SCAN", "program": "our DFT code", "known_error": "These runs use's own PAW data, which differ from the ground state's."}, "notes": ["The gradients are for atoms at rest. Vzz is the tensor's principal value of largest size. A coupling is the size of eQVzz/h, for the isotope's tabulated quadrupole moment Q (Stone, IAEA, INDC(NDS)-0833, 2021). A site's number counts its element's sites in the structure's order.", "Spin–orbit coupling is left out, which can move the gradients at and beside Pt and In. In our tests it moved some heavy elements' by next to nothing, and Bi's in Bi₂Se₃ by over half.", "We haven't compared a gradient at Pt with measurement, so the known error doesn't cover it."], "caution": "Some of these results are doubtful; see the notes after them.", "structure": {"cell": {"a": 4.112, "b": 12.332, "c": 3.914}, "sites": [["Pd", "2a", 0, 0, 0], ["Pd", "4i", 0, 0.3304, 0], ["Pt", "2c", 0.5, 0, 0.5], ["In", "4j", 0, 0.1555, 0.5]], "relaxed_in": "r²SCAN", "starting_structure": "a calculated one from the Alexandria database"}, "values": {"sites": {"Pd1": {"Vzz_1e21_V_per_m2": -7.65, "asymmetry": 0.32, "isotope": "105Pd", "quadrupole_coupling_size_MHz": 122, "highest_NQR_line_MHz": 35.9}, "Pd2": {"Vzz_1e21_V_per_m2": -4.79, "asymmetry": 0.97, "isotope": "105Pd", "quadrupole_coupling_size_MHz": 76.4, "highest_NQR_line_MHz": 20.3}, "Pt": {"Vzz_1e21_V_per_m2": -11.0, "asymmetry": 0.28, "Vzz_axis": "along c"}, "In": {"Vzz_1e21_V_per_m2": -2.66, "asymmetry": 0.42, "isotope": "115In", "quadrupole_coupling_size_MHz": 49.6, "highest_NQR_line_MHz": 8.14}}}, "ground_state": {"method": "r²SCAN", "program": "our DFT code", "energy_above_hull_meV_per_atom": 41, "magnetic_order": "none"}, "notes_on_the_results": {"notes": ["By Löwdin's projections in our DFT code, Pt's d orbitals hold 9.16 electrons, and dxy + dx²−y² − (dxz + dyz)/2 − dz² is −0.05, with z along the axis of Vzz. These counts move charge from anions to cations, so they compare only between sites with like neighbours, and to about 0.03 electron. A positive imbalance makes Vzz more positive, but uneven p orbitals, which aren't counted, often outweigh it.", "The gradient at Pd1, Pd2 and Pt is what is left of large parts that cancel. In our repeats of gradients over 0.3 × 10²¹ V/m² that passed our other checks, our DFT code's and VASP's sizes differed by over a quarter at 3 of 36 sites of Pd.", "At Pd1, Pd2 and In, a coarser mesh of k-points may change the gradient by up to a quarter, or by 0.04 × 10²¹ V/m² where it is small.", "Where the asymmetry is near 1, Vzz's sign and axis say little."]}, "run_times": {"this_property": ["Our DFT code, r²SCAN single point with electric field gradients (6 atoms, 4,200 k-points): 2.0 min on 4 vCPUs (Intel Xeon).", "Our DFT code, r²SCAN single point with electric field gradients on a coarser k-mesh as a check (6 atoms, 1,920 k-points): 49 s on 4 vCPUs (Intel Xeon).", "Our DFT code, r²SCAN single point (6 atoms, 864 k-points): 31 s on 4 vCPUs (AMD EPYC).", "Together these used 13 vCPU-minutes."]}}